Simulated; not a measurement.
{"formula": "Zr3Ni2PtZn3", "space_group": "P-62m", "property": "optical response and colour of a metal", "method": {"name": "r²SCAN", "program": "dft", "known_error": "In our tests on 21 metals, its reflectance near 633 nm missed the measured one by 4 percentage points in the median, but by 19 to 28 in copper, TiN and AuAl₂, and in an earlier test by 38 in VN."}, "notes": ["The spectrum is that of independent particles, without local fields or spin–orbit coupling. The free electrons' damping isn't calculated, but taken as 0.1 eV. The transitions between bands are smeared by 0.1 eV, and their lifetimes, which would smooth peaks and dips, are left out.", "A reflectance is a flat surface's at normal incidence, and the colour is that of its mirror reflection in daylight. They and ε are means over polarisations. The film is free-standing and has that mean ε, and the sunlight is AM1.5G. The sphere is far smaller than the wavelength, and a value for a range is a mean over photon energy.", "The lowest plasmon is taken as the first energy at which ε₁ rises through zero with an ε₂ under 2, or under 5 if that zero is sharp. The strongest peak of energy loss can lie far higher. Over 8 eV ε₁ often grazes zero, so the plasmon can be many eV wide, and another zero could have counted. Its energy hasn't been tested against measurement."], "structure": {"cell": {"a": 6.952, "c": 3.464}, "sites": [["Zr", "3f", 0.4052, 0, 0], ["Ni", "2d", "1/3", "2/3", 0.5], ["Pt", "1a", 0, 0, 0], ["Zn", "3g", 0.7265, 0, 0.5]], "relaxed_in": "r²SCAN", "starting_structure": "a calculated one from the Open Quantum Materials Database"}, "values": {"unscreened_plasma_energy_of_free_electrons_eV": 3.76, "least_unscreened_plasma_energy_over_polarisations_eV": 3.18, "polarisation_of_plasmon_and_onset": "along c", "lowest_plasmon_eV": 14.46, "interband_onset_eV": null, "reflectance_percent": {"450 nm": 54, "550 nm": 59, "633 nm": 55, "650 nm": 54}, "permittivity_at_633_nm": {"ε1": 9.2, "ε2": 28}, "interband_ε2": {"0.5 eV": 108, "0.75 eV": 40, "1 eV": 23, "1.25 eV": 20, "1.5 eV": 14, "2 eV": 29, "3 eV": 15, "5 eV": 7.3}, "colour_CIELAB": {"L*": 81, "a*": -3, "b*": 3, "C*": 5}, "sunlight_absorbed_by_an_opaque_piece_percent": 42, "daylight_through_a_10_nm_film_percent": 17, "width_of_hyperbolic_range_eV": 0.0, "absorption_of_a_small_sphere_in_water_um2_per_um3": {"400 to 700 nm": 13, "700 to 1350 nm": 6.4}, "mean_interband_ε2_from_800_to_2500_nm": 34}, "ground_state": {"method": "r²SCAN", "program": "dft", "energy_above_hull_meV_per_atom": 26, "magnetic_order": "none"}, "notes_on_the_results": {"notes": ["The free electrons' plasma energy is 3.76 eV (3.2 across c and 4.7 along c). The plasmon is given for light polarised along c, where the crystal conducts best. That polarisation's ε₁ first rises through zero at 1.55 eV, but with an ε₂ of 11 that is too damped to count as a plasmon. The lowest zero that is sharp, or has little loss, is the plasmon at 14.46 eV.", "Up to 8 eV, the mean ε₂ of the transitions between bands has a local peak of 29 at 2.1 eV. For light polarised along c, the ε₂ of the transitions between bands is already over 1 at 0.3 eV, the lowest energy that is looked at, so no onset is given. A clear window, in which it stays under 1 just above the plasmon, is looked for only where the plasmon lies under 5 eV.", "At 633 nm, depending on the polarisation, it reflects 56% across c and 54% along c, a contrast of 3 points by the unrounded values.", "Between 0.5 and 5 eV, a small sphere of it in water absorbs with its most prominent peak at 1.52 eV, where its cross-section for each volume is 9.9 μm² per μm³ and ε is −2.3 + 11i for the polarisation that absorbs most. By 5 eV that cross-section has risen further, to 66. The sphere's plasmon needs ε₁ near −3.5 and a small ε₂.", "From 1.20 eV to 1.55 eV, ε₁ is negative for one polarisation and positive for another, and that is the widest of several such stretches. But to count as hyperbolic it has to be larger in size than ε₂ in both, and no such range is 0.05 eV wide. Within that stretch it comes nearest at 1.49 eV, where ε is 5.2 + 16i across c and −3.9 + 12i along c."]}, "run_times": {"this_property": ["r²SCAN single point with independent-particle optics (9 atoms, 637 k-points, 140 bands, k·p interpolation between the k-points): 1.9 min on 4 vCPUs (AMD EPYC)."]}}